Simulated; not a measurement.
{"series": "dissociative adsorption, as the crystal changes (reaction: Zn(CH₃)₂(g) → ZnCH₃* + CH₃*; face: (001)-β2(2×4); cover of the other sites: none; site: a threefold atom at the trench's edge and the dimer atom that it bears)", "what_changes": "the crystal", "about": "These values are gathered from the members' own records, and the series may have further members that aren't given here. A pair of members is compared in the methods that have both. The methods disagree on it if two put it in opposite orders, each by more than any stated margin, and it's otherwise too close to tell if one is within that margin. Signs are counted likewise. A percentage is null where the mean size is within the margin. Agreement between methods doesn't show that they're right.", "quantities": [{"quantity": "the adsorption energy, in eV", "methods_and_checks": ["Plane-wave PAW DFT on slabs in the DFT code, with no zero-point terms. A learned potential proposed the structures, r²SCAN+rVV10 converged them, and any other method is a single point on those. This sort of step missed our check against measurements. Against 3 measured activation energies of hydrides' and HCl's sticking on Si(001) and Ge(001), with zero-point terms added and the lowest of our mechanisms for each, r²SCAN+rVV10 was off by 0.33 eV on average (98% of their mean size), and too low in each. On the same structures the error was 0.26 eV (77%) in HSE06-D3(BJ), 0.21 eV (62%) in rev-vdW-DF2, 0.19 eV (57%) in RPBE. An apparent activation energy of sticking is only a rough measure of the saddle's energy from the gas. RPBE has no dispersion term, so can put a state that dispersion binds, as it does a large adsorbed molecule, far too high. The methods' agreement is therefore also counted without it."], "members": [{"member": "GaAs, at a threefold atom at the trench's edge and the dimer atom that it bears (bare Ga and bare As)", "r²SCAN+rVV10": -0.49, "HSE06-D3(BJ)": -0.57, "rev-vdW-DF2": -0.36, "RPBE": 0.31, "ωB97M-V": -0.48}, {"member": "InAs, at a threefold atom at the trench's edge and the dimer atom that it bears (bare In and bare As)", "r²SCAN+rVV10": -0.86, "HSE06-D3(BJ)": -0.96, "rev-vdW-DF2": -0.56, "RPBE": 0.34}], "agreement": {"margin": 0.03, "all methods but RPBE": {"on_each_member's_sign": {"agree": 2, "disagree": 0}, "on_each_pair's_order": {"agree": 1, "disagree": 0}}, "all methods": {"on_each_member's_sign": {"agree": 0, "disagree": 2}, "on_each_pair's_order": {"agree": 0, "disagree": 0, "too_close_to_tell": 1}}, "HSE06-D3(BJ) against r²SCAN+rVV10": {"on_each_member's_sign": {"agree": 2, "disagree": 0}, "on_each_pair's_order": {"agree": 1, "disagree": 0}, "mean_difference": -0.09, "mean_absolute_difference_as_percent_of_the_mean_size": 13.3, "mean_absolute_difference_in_changes_between_members_as_percent_of_their_mean_size": 5.4}, "rev-vdW-DF2 against r²SCAN+rVV10": {"on_each_member's_sign": {"agree": 2, "disagree": 0}, "on_each_pair's_order": {"agree": 1, "disagree": 0}, "mean_difference": 0.215, "mean_absolute_difference_as_percent_of_the_mean_size": 31.9, "mean_absolute_difference_in_changes_between_members_as_percent_of_their_mean_size": 45.9}, "RPBE against r²SCAN+rVV10": {"on_each_member's_sign": {"agree": 0, "disagree": 2}, "on_each_pair's_order": {"agree": 0, "disagree": 0, "too_close_to_tell": 1}, "mean_difference": 1.0, "mean_absolute_difference_as_percent_of_the_mean_size": 148.1, "mean_absolute_difference_in_changes_between_members_as_percent_of_their_mean_size": 108.1}}}, {"quantity": "the reaction energy, in eV", "methods_and_checks": ["Plane-wave PAW DFT on slabs in the DFT code, with no zero-point terms. A learned potential proposed the structures, r²SCAN+rVV10 converged them, and any other method is a single point on those. This sort of step missed our check against measurements. Against 3 measured activation energies of hydrides' and HCl's sticking on Si(001) and Ge(001), with zero-point terms added and the lowest of our mechanisms for each, r²SCAN+rVV10 was off by 0.33 eV on average (98% of their mean size), and too low in each. On the same structures the error was 0.26 eV (77%) in HSE06-D3(BJ), 0.21 eV (62%) in rev-vdW-DF2, 0.19 eV (57%) in RPBE. An apparent activation energy of sticking is only a rough measure of the saddle's energy from the gas. RPBE has no dispersion term, so can put a state that dispersion binds, as it does a large adsorbed molecule, far too high. The methods' agreement is therefore also counted without it."], "members": [{"member": "GaAs, at a threefold atom at the trench's edge and the dimer atom that it bears (bare Ga and bare As)", "r²SCAN+rVV10": -1.35, "HSE06-D3(BJ)": -1.54, "rev-vdW-DF2": -1.08, "RPBE": -0.6, "ωB97M-V": -1.42}, {"member": "InAs, at a threefold atom at the trench's edge and the dimer atom that it bears (bare In and bare As)", "r²SCAN+rVV10": -0.99, "HSE06-D3(BJ)": -1.17, "rev-vdW-DF2": -0.75, "RPBE": -0.34}], "agreement": {"margin": 0.03, "all methods but RPBE": {"on_each_member's_sign": {"agree": 2, "disagree": 0}, "on_each_pair's_order": {"agree": 1, "disagree": 0}}, "all methods": {"on_each_member's_sign": {"agree": 2, "disagree": 0}, "on_each_pair's_order": {"agree": 1, "disagree": 0}}, "HSE06-D3(BJ) against r²SCAN+rVV10": {"on_each_member's_sign": {"agree": 2, "disagree": 0}, "on_each_pair's_order": {"agree": 1, "disagree": 0}, "mean_difference": -0.185, "mean_absolute_difference_as_percent_of_the_mean_size": 15.8, "mean_absolute_difference_in_changes_between_members_as_percent_of_their_mean_size": 2.8}, "rev-vdW-DF2 against r²SCAN+rVV10": {"on_each_member's_sign": {"agree": 2, "disagree": 0}, "on_each_pair's_order": {"agree": 1, "disagree": 0}, "mean_difference": 0.255, "mean_absolute_difference_as_percent_of_the_mean_size": 21.8, "mean_absolute_difference_in_changes_between_members_as_percent_of_their_mean_size": 8.3}, "RPBE against r²SCAN+rVV10": {"on_each_member's_sign": {"agree": 2, "disagree": 0}, "on_each_pair's_order": {"agree": 1, "disagree": 0}, "mean_difference": 0.7, "mean_absolute_difference_as_percent_of_the_mean_size": 59.8, "mean_absolute_difference_in_changes_between_members_as_percent_of_their_mean_size": 27.8}}}]}